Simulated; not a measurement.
{"formula": "FeIrGa", "space_group": "P-62m", "property": "Bader charges", "method": {"name": "r²SCAN, with Bader's analysis of the density", "program": "our DFT code", "known_error": "In our tests on over 100 crystals, our DFT code's and VASP's mean charges of an element differed by 0.01 e in the median, and by about 0.3 e at most, in perchlorates, where our DFT code's match a calculation with all the electrons."}, "notes": ["A Bader charge is not an oxidation state: in a salt it's usually smaller, and in an alloy it also counts how the atoms share the space.", "Our own script averages the atoms' charges, and gives any maximum of the density on a bond between two like atoms of a non-metal or metalloid to those atoms.", "Electrons between the atoms, as in an electride, count as an atom's unless the density has a maximum there.", "The values leave out spin–orbit coupling.", "The remaining notes are on the crystal's structure and ground state.", "r²SCAN puts the magnetic metals Cr, Fe and Co too low in energy beside many of their compounds, so one that has been made can seem unstable, most of all where that element is among its competing phases.", "r²SCAN can give a metal moments that are too large, or that the real one lacks, and can choose the wrong order."], "values": {"mean_charges_e": {"Fe": 0.68, "Ir": -1.18, "Ga": 0.5}, "mean_basin_volumes_Å3": {"Fe": 10.8, "Ir": 19.3, "Ga": 11.9}}, "structure": {"cell": {"a": 7.158, "c": 2.84}, "sites": [["Fe", "3f", 0.3751, 0, 0], ["Ir", "1a", 0, 0, 0], ["Ir", "2d", "1/3", "2/3", 0.5], ["Ga", "3g", 0.7049, 0, 0.5]], "relaxed_in": "r²SCAN", "starting_structure": "a calculated one from the Alexandria database"}, "ground_state": {"method": "r²SCAN", "program": "our DFT code", "energy_above_hull_meV_per_atom": 83, "magnetic_order": "ferromagnetic"}, "run_times": {"this_property": ["Our DFT code, r²SCAN single point with Bader charges (9 atoms, 833 k-points, spin-polarised): 96 s on 4 vCPUs (AMD EPYC)."]}}